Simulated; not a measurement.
{"formula": "Li7TaO6", "space_group": "R3", "property": "band gap under pressure", "method": {"name": "r²SCAN, from cells of slightly less and more volume with the shape and atoms relaxed, at 0 K", "program": "dft", "known_error": "In our tests of r²SCAN on nine mostly stiff crystals without moments, the gap's dE/d ln V was on average 1.0 eV from the measured one and its dE/dP 7 meV per GPa, though a soft crystal's error per GPa can be many times that."}, "notes": ["The slopes leave out spin–orbit coupling, which can change them.", "The remaining notes are on the crystal's structure and ground state.", "In a wide-gap oxide of Ti, V, Nb, Ta, Mo or W, the gap in r²SCAN is typically 0 to 15% below the measured edge of absorption, by our tests."], "values": {"gap_slope_with_pressure_meV_per_GPa": 13.3, "gap_slope_with_log_volume_eV": -1.37, "least_direct_gap_slope_with_log_volume_eV": -2.28, "hydrostatic_bulk_modulus_GPa": 103}, "structure": {"cell": {"a": 5.516, "c": 14.576}, "sites": [["Li", "3a", 0, 0, 0], ["Li", "9b", 0.0061, 0.3893, 0.4619], ["Li", "9b", 0.0161, 0.729, 0.5641], ["Ta", "3a", 0, 0, 0.3476], ["O", "9b", 0.0487, 0.6766, 0.095], ["O", "9b", 0.0556, 0.3538, 0.9322]], "relaxed_in": "r²SCAN", "starting_structure": "a calculated one from the Materials Project"}, "ground_state": {"method": "r²SCAN", "program": "dft", "energy_above_hull_meV_per_atom": 35, "band_gap_eV": 5.01, "band_gap_with_spin_orbit_eV": 4.96, "magnetic_order": "none"}, "notes_on_the_results": {"notes": ["With 2% less and more volume (steps of 0.02 in ln V), and the shape and atoms relaxed, the pressure changes by +2.16 and −1.97 GPa, which is a bulk modulus of 103 GPa. Each 1% of volume changes a by 0.36% and c by 0.28%.", "The r²SCAN gap changes by +28 meV when squeezed and by −27 meV when stretched, so dE/d ln V is −1.37 eV and dE/dP is 13.3 meV per GPa.", "The least direct gap changes by +46 meV when squeezed and by −45 meV when stretched, so its dE/d ln V is −2.28 eV and its dE/dP is 22.0 meV per GPa."]}, "run_times": {"this_property": ["r²SCAN relaxation in a fixed cell, 5 runs (14 atoms, 7×7×7 k-mesh): from 6 s (1 step) to 17 s (7 steps) on 16 vCPUs (AMD EPYC), summing to 54 s.", "r²SCAN single point with band energies, 3 runs (14 atoms, bands at 54 k-points): from 5 s (98 k-points) to 15 s (4×4×4 k-mesh) on 4 vCPUs (AMD EPYC), summing to 25 s.", "Together these used 16 vCPU-minutes."]}}